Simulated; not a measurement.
{"material": "amorphous SiO₂/largely crystalline HfO₂ with an oxide layer of 75% Ho and 25% Nb", "family": "dipole layers between amorphous silica and largely crystalline hafnia", "design": {"dopant": "Nb", "codopant": "Ho", "share": 75}, "added_cations_1e14_per_cm2": {"Ho": 5.44, "Nb": 1.81}, "method": "Learned potentials made this structure. NEP89 quenched the two films, and PET-MAD relaxed them, and then, with every mass set to 25 u, melted the middle of the stack at 5000 K, held it at 3200 K for 4.5 ps, cooled it to 1400 K in 9 ps and then to 100 K, and relaxed it. r²SCAN in our DFT code at 500 eV (PAW, Γ point, dipole correction) then relaxed it for up to 12 steps, towards 0.12 eV/Å. Atoms tagged 0 stayed where the potentials put them, and those tagged 2 moved as one body. The undoped stacks' and crystalline oxides' values were calculated beforehand in our DFT code, with the same PAW files. A threshold shift is the vacuum step of a blank, which is the same stack with a layer of HfO₂, less this stack's. The learned potential is poor for open 4f shells, so it melted Y in place of Ho, and only the DFT relaxation tells the two apart. There Ho is trivalent, with its 4f electrons held in the core, so their levels are left out of the gap.", "check_against_measurements": "This method missed its check: for six elements, differences between mean shifts were 0.32 V off, where 0.25 was allowed and predicting no change gives 0.44. That supports a large change's direction, and not its size. The other quantities are unchecked. No measured shift was compared for Ho. No measured shift was compared for Nb.", "limits": "There is no silicon channel, gate metal or fixed charge, and the layer was put at the interface by hand. The potentials have no explicit long-range electrostatics. PET-MAD's energies favour large dipoles more than r²SCAN's do, so it probably exaggerates differences between layers. The slab's free faces can set its gap. The melt's height is fixed by an assumed volume for each oxide, which the added thickness mostly repeats.", "note": "This is one small glass. Its step scatters from glass to glass by 0.6 to 1.2 V, depending on the layer, so only the mean of many is a prediction. A state's shares are as our DFT code divides it among the atoms, and another division would give other shares.", "caution": "Some of these results are doubtful; see the notes after them.", "zero_of_the_shifts": "The blank only adds HfO₂ to HfO₂, which should shift nothing, yet its vacuum step lies 0.26 ± 0.05 V from that of the stack with no layer, for an unknown cause. So the zero of these shifts is unsure by about that much, and those from the blank were mostly more negative than the measured ones.", "threshold_shift_of_all_cells_V": {"mean": -0.393, "standard_error": 0.077, "cells": 127, "mean_from_the_stack_with_no_layer": -0.137}, "r2SCAN": {"vacuum_step_hafnia_less_silica_eV": -1.236, "slab_gap_eV": 3.767, "highest_filled_state_shares": {"O": 0.95, "Si": 0.02, "Hf": 0.01, "Ho": 0.01, "Nb": 0.01}, "lowest_empty_state_shares": {"O": 0.32, "Si": 0.01, "Hf": 0.05, "Ho": 0.01, "Nb": 0.61}, "threshold_shift_V": 0.32, "largest_force_left_eV_per_angstrom": 0.193, "dopants": {"Ho": {"effective_coordination_number": 4.82, "oxygen_bond_angstrom": 2.217, "share_of_its_oxygens_on_Si": 0.52, "share_of_its_oxygens_on_Hf": 0.52}, "Nb": {"effective_coordination_number": 4.92, "oxygen_bond_angstrom": 1.935, "share_of_its_oxygens_on_Si": 0.3, "share_of_its_oxygens_on_Hf": 0.7}}, "Si_O_Si_bridges": 41, "oxygens_on_one_Si": 14, "O_O_bonds": 0}, "structure_from_the_learned_potentials": {"cell_angstrom": [10.5, 10.5, 30.0], "elements": "O O O O O O O O O O Si O O Si O Si O Si Si Si O O Si O Si Si O O O O O O O O O Si Si Si Si O O O O Si Si Si Si O O O O O O Si O Si Si Si O Si Si O O O Si O O O O O O O O O Hf O O Hf O O O O Hf Hf O Hf Hf O O O O O O O Hf Hf Hf O O O Hf O O O O Hf O O O O O Hf Hf O O O O Hf O O O Hf Hf O O Hf Hf O O O Hf O Hf O O Hf Hf O Hf O Hf O O O O O O Ho Ho Nb Ho O Ho O Nb O Ho O O O O Ho O O O O", "tags": "1111110101100110011011001100011111101000000011001010110101000101010000002122121222221111211211111221122111122212122222112121221122222111112122111111111111111111111111", "positions_angstrom": [[4.276, 6.073, 11.058], [0.956, 6.833, 13.252], [10.043, 10.356, 11.239], [1.737, 0.156, 9.789], [9.524, 6.06, 11.446], [9.93, 6.317, 15.518], [4.453, 9.65, 7.059], [9.732, 1.092, 13.603], [8.537, 1.467, 6.61], [5.79, 5.421, 13.168], [4.266, 5.754, 12.676], [7.376, 3.233, 5.297], [0.946, 4.693, 7.299], [3.225, 2.942, 13.476], [5.675, 0.109, 10.88], [6.876, 3.673, 9.22], [5.668, 2.308, 6.822], [5.961, 9.261, 11.792], [0.75, 3.345, 10.62], [7.638, 4.477, 6.338], [7.443, 4.775, 10.257], [6.948, 2.116, 9.728], [7.037, 1.801, 6.082], [3.736, 7.984, 9.118], [9.37, 4.95, 14.921], [0.166, 10.34, 9.729], [4.227, 7.091, 6.711], [0.634, 2.072, 6.89], [2.06, 8.692, 7.192], [0.848, 2.066, 11.585], [3.364, 4.56, 13.272], [7.784, 5.529, 14.652], [6.252, 1.782, 17.061], [9.693, 3.631, 10.284], [7.942, 5.367, 19.11], [10.15, 5.696, 7.322], [6.489, 4.554, 14.366], [1.544, 3.213, 7.628], [5.978, 0.838, 9.469], [6.539, 0.26, 5.705], [0.088, 8.867, 9.024], [5.784, 6.479, 8.687], [7.687, 3.846, 7.836], [4.573, 2.698, 7.948], [4.179, 8.551, 14.023], [4.884, 7.08, 9.907], [0.469, 8.68, 7.442], [9.09, 5.178, 6.197], [5.882, 8.046, 10.747], [5.279, 3.87, 8.862], [4.524, 9.4, 12.641], [10.352, 9.984, 6.666], [1.235, 4.688, 11.436], [0.228, 0.782, 12.408], [9.738, 0.863, 8.797], [0.291, 5.631, 12.457], [5.798, 6.813, 7.08], [9.046, 5.121, 10.221], [4.536, 1.378, 8.904], [9.944, 0.983, 7.196], [3.575, 8.362, 7.528], [5.585, 4.602, 15.762], [6.461, 5.6, 6.251], [10.059, 4.584, 13.503], [6.073, 9.755, 6.922], [3.668, 2.257, 12.113], [9.519, 5.755, 8.816], [6.605, 8.215, 6.77], [3.15, 3.108, 7.287], [6.627, 10.364, 8.337], [1.504, 2.949, 9.216], [10.481, 7.232, 6.925], [4.664, 1.336, 22.886], [8.22, 10.315, 18.884], [1.162, 8.057, 24.275], [1.159, 9.311, 22.692], [6.206, 2.765, 20.248], [6.411, 5.472, 23.175], [8.188, 9.405, 15.85], [1.164, 6.585, 22.888], [6.41, 4.098, 24.645], [8.158, 9.313, 22.692], [9.911, 5.474, 23.175], [4.664, 2.805, 24.277], [4.847, 5.286, 19.062], [1.285, 4.191, 20.53], [1.804, 0.716, 15.204], [0.478, 9.842, 15.794], [8.161, 6.588, 22.885], [8.028, 7.79, 18.921], [2.981, 5.246, 21.081], [1.165, 4.059, 22.695], [2.845, 8.206, 20.206], [6.542, 0.086, 20.932], [9.762, 6.522, 18.869], [1.178, 9.429, 20.552], [2.28, 1.615, 18.43], [2.913, 1.658, 24.703], [2.911, 4.098, 24.654], [9.949, 4.707, 17.779], [8.001, 3.985, 20.508], [9.907, 1.659, 24.702], [2.913, 6.909, 24.703], [6.391, 5.236, 21.099], [1.602, 0.099, 13.011], [6.392, 6.679, 19.5], [0.657, 2.754, 19.2], [6.411, 9.349, 24.651], [8.162, 1.341, 22.877], [4.662, 6.587, 22.884], [2.945, 0.03, 21.082], [9.909, 0.223, 23.176], [4.578, 3.978, 20.561], [6.41, 6.906, 24.702], [9.911, 6.909, 24.701], [4.668, 9.312, 22.69], [4.659, 4.06, 22.694], [2.911, 0.223, 23.175], [6.362, 8.056, 20.916], [9.846, 4.857, 20.964], [1.161, 1.336, 22.892], [4.619, 9.321, 20.48], [4.663, 8.057, 24.275], [9.128, 1.229, 16.892], [2.912, 9.35, 24.644], [8.162, 2.807, 24.271], [6.701, 1.141, 19.12], [4.879, 0.13, 18.886], [8.162, 4.065, 22.689], [6.416, 1.656, 24.7], [8.161, 8.057, 24.276], [9.91, 4.1, 24.647], [6.414, 0.22, 23.175], [2.822, 7.558, 16.884], [2.98, 2.841, 20.083], [9.504, 9.716, 17.273], [8.292, 9.122, 20.561], [4.987, 7.979, 18.703], [1.162, 2.808, 24.279], [10.132, 7.962, 20.373], [2.912, 5.47, 23.18], [9.906, 9.35, 24.648], [9.886, 10.41, 21.11], [4.287, 2.362, 14.657], [10.382, 7.892, 17.548], [6.899, 3.042, 14.13], [3.007, 9.306, 14.826], [8.234, 1.558, 14.968], [4.247, 9.21, 16.968], [9.901, 2.898, 17.65], [3.114, 0.427, 11.325], [3.652, 3.139, 17.555], [1.152, 7.677, 15.425], [1.167, 5.728, 19.275], [4.932, 2.891, 16.329], [1.191, 10.449, 18.814], [7.544, 7.912, 14.549], [1.068, 2.058, 16.833], [7.158, 9.121, 12.811], [9.219, 3.512, 15.702], [3.167, 0.632, 16.731], [3.084, 6.593, 18.794], [3.8, 7.078, 13.497], [1.869, 2.489, 14.207], [8.453, 2.607, 19.05], [5.437, 8.463, 15.067]]}, "structure_after_r2SCAN": {"cell_angstrom": [10.5, 10.5, 30.0], "elements": "O O O O O O O O O O Si O O Si O Si O Si Si Si O O Si O Si Si O O O O O O O O O Si Si Si Si O O O O Si Si Si Si O O O O O O Si O Si Si Si O Si Si O O O Si O O O O O O O O O Hf O O Hf O O O O Hf Hf O Hf Hf O O O O O O O Hf Hf Hf O O O Hf O O O O Hf O O O O O Hf Hf O O O O Hf O O O Hf Hf O O Hf Hf O O O Hf O Hf O O Hf Hf O Hf O Hf O O O O O O Ho Ho Nb Ho O Ho O Nb O Ho O O O O Ho O O O O", "tags": "1111110101100110011011001100011111101000000011001010110101000101010000002122121222221111211211111221122111122212122222112121221122222111112122111111111111111111111111", "positions_angstrom": [[4.135, 6.005, 10.91], [1.044, 6.799, 13.159], [10.052, 10.258, 11.212], [1.737, 0.169, 9.745], [9.512, 6.061, 11.44], [9.533, 6.5, 15.164], [4.453, 9.65, 7.059], [9.834, 0.925, 13.598], [8.537, 1.467, 6.61], [5.687, 4.996, 12.763], [4.209, 5.599, 12.498], [7.376, 3.233, 5.297], [0.946, 4.693, 7.299], [3.064, 2.897, 13.204], [5.713, 0.05, 10.844], [6.876, 3.673, 9.22], [5.668, 2.308, 6.822], [6.026, 9.194, 11.737], [0.694, 3.325, 10.575], [7.638, 4.477, 6.338], [7.422, 4.794, 10.245], [6.941, 2.116, 9.735], [7.037, 1.801, 6.082], [3.736, 7.984, 9.118], [9.187, 4.963, 14.739], [0.17, 10.334, 9.711], [4.227, 7.091, 6.711], [0.634, 2.072, 6.89], [2.06, 8.692, 7.192], [0.665, 2.05, 11.517], [3.22, 4.515, 13.156], [7.597, 5.325, 14.33], [6.407, 1.553, 16.624], [9.647, 3.639, 10.224], [8.178, 5.344, 18.68], [10.15, 5.696, 7.322], [6.409, 4.23, 13.997], [1.544, 3.213, 7.628], [5.978, 0.838, 9.469], [6.539, 0.26, 5.705], [0.088, 8.867, 9.024], [5.784, 6.479, 8.687], [7.687, 3.846, 7.836], [4.573, 2.698, 7.948], [4.278, 8.433, 13.898], [4.849, 7.04, 9.88], [0.469, 8.68, 7.442], [9.09, 5.178, 6.197], [5.869, 7.943, 10.754], [5.279, 3.87, 8.862], [4.595, 9.347, 12.568], [10.352, 9.984, 6.666], [1.205, 4.666, 11.362], [0.254, 0.718, 12.331], [9.738, 0.863, 8.797], [0.312, 5.615, 12.397], [5.798, 6.813, 7.08], [9.022, 5.131, 10.211], [4.536, 1.378, 8.904], [9.944, 0.983, 7.196], [3.575, 8.362, 7.528], [5.459, 4.186, 15.354], [6.461, 5.6, 6.251], [10.102, 4.585, 13.463], [6.073, 9.755, 6.922], [3.439, 2.306, 11.771], [9.519, 5.755, 8.816], [6.605, 8.215, 6.77], [3.15, 3.108, 7.287], [6.627, 10.364, 8.337], [1.504, 2.949, 9.216], [10.481, 7.232, 6.925], [4.911, 1.341, 22.48], [8.397, 10.326, 18.54], [1.409, 8.062, 23.87], [1.406, 9.316, 22.287], [6.438, 2.767, 19.842], [6.658, 5.478, 22.769], [8.3, 9.428, 15.583], [1.411, 6.591, 22.482], [6.657, 4.103, 24.24], [8.405, 9.318, 22.287], [10.159, 5.48, 22.77], [4.911, 2.811, 23.871], [5.107, 5.288, 18.674], [1.517, 4.193, 20.162], [1.936, 0.717, 14.926], [0.664, 9.8, 15.556], [8.408, 6.594, 22.48], [8.278, 7.8, 18.492], [3.238, 5.266, 20.672], [1.412, 4.065, 22.29], [3.089, 8.171, 19.884], [6.742, 0.085, 20.548], [9.998, 6.449, 18.48], [1.413, 9.378, 20.167], [2.494, 1.604, 18.211], [3.161, 1.663, 24.297], [3.158, 4.104, 24.248], [10.304, 4.726, 17.3], [8.232, 3.985, 20.106], [10.154, 1.664, 24.297], [3.161, 6.915, 24.298], [6.644, 5.24, 20.691], [1.71, 0.084, 12.821], [6.641, 6.688, 19.098], [0.863, 2.737, 18.898], [6.658, 9.355, 24.245], [8.409, 1.346, 22.471], [4.909, 6.593, 22.478], [3.171, 0.039, 20.667], [10.156, 0.228, 22.77], [4.816, 3.981, 20.16], [6.658, 6.912, 24.296], [10.159, 6.914, 24.296], [4.915, 9.317, 22.285], [4.906, 4.066, 22.289], [3.158, 0.229, 22.77], [6.638, 8.04, 20.531], [10.066, 4.884, 20.552], [1.408, 1.341, 22.487], [4.847, 9.308, 20.113], [4.91, 8.062, 23.869], [9.399, 1.181, 16.587], [3.159, 9.355, 24.238], [8.409, 2.812, 23.866], [6.872, 1.123, 18.743], [5.043, 0.126, 18.543], [8.409, 4.07, 22.284], [6.663, 1.661, 24.294], [8.408, 8.063, 23.871], [10.157, 4.106, 24.241], [6.661, 0.226, 22.769], [2.94, 7.52, 16.645], [3.188, 2.832, 19.825], [9.655, 9.657, 16.967], [8.538, 9.11, 20.175], [5.199, 7.978, 18.364], [1.409, 2.814, 23.874], [10.35, 7.952, 19.971], [3.16, 5.476, 22.774], [10.154, 9.356, 24.242], [10.134, 10.407, 20.702], [4.108, 2.083, 14.258], [10.595, 7.826, 17.165], [6.912, 2.744, 13.769], [3.084, 9.205, 14.649], [8.219, 1.388, 14.812], [4.325, 9.176, 16.711], [10.12, 2.883, 17.27], [3.205, 0.355, 11.176], [3.898, 3.059, 17.384], [1.245, 7.659, 15.228], [1.404, 5.729, 18.916], [4.874, 2.479, 15.986], [1.469, 10.376, 18.429], [7.686, 7.798, 14.413], [1.3, 2.047, 16.57], [7.256, 9.046, 12.707], [9.079, 3.51, 15.541], [3.47, 0.73, 16.39], [3.33, 6.554, 18.496], [3.98, 6.949, 13.377], [1.714, 2.483, 13.968], [8.693, 2.615, 18.664], [5.535, 8.386, 14.95]]}, "notes_on_the_results": {"known_limit": "Where our DFT code holds a lanthanide's 4f shell in the core, it uses pslibrary's PAW files with an added f projector. That projector was set by agreement with VASP, so a repeat in VASP isn't wholly independent. "}, "run_times": ["melt and quench of 2 cells with the learned potential PET-MAD, 64 runs (166 atoms): 2,017 to 4,886 s each on 4 vCPUs (AMD EPYC, Intel Xeon).", "r²SCAN relaxation in our DFT code, 128 runs (166 atoms): 128 to 1,450 s each on 16 vCPUs (AMD EPYC, Intel Xeon).", "HSE06 single point in our DFT code, 4 runs (166 atoms): 413 to 630 s each on 16 vCPUs (AMD EPYC)."]}